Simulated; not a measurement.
{"formula": "Cu2FeSe4", "space_group": "Imma", "property": "magnetocrystalline anisotropy and orbital moments", "method": {"name": "r²SCAN with spin–orbit coupling, in the projected form, by second variation, summed by tetrahedra, without the spins' canting", "program": "dft", "known_error": "On 20 ferromagnetic metals in our tests, given their measured structures and orders, it had the measured easy direction for 16 and the anisotropy constant within a factor of two for 10, but another order can reverse its sign. r²SCAN has no unique form for spins that can tilt. On 60 random magnets with small cells, in the DFT code but with smearing, older PAW data and coarser k-meshes, the spin–orbit part in its multicollinear form, which we trust less, differed from the projected form's by a median of 21%, and had the other sign for 6."}, "notes": ["These values belong to the calculated collinear order, which may well not be the real one, and another order would have others.", "The anisotropy is for 0 K, and includes the dipolar energy. We haven't tested the orbital moments against measurements.", "The remaining notes are on the crystal's structure and ground state.", "Without a U, r²SCAN can turn an insulating sulfide or selenide with moments into a metal, as r²SCAN did GaV₄S₈ in our tests, though most such metals had no gap in HSE06 either.", "r²SCAN can give a metal moments that are too large, or that the real one lacks, and can choose the wrong order."], "structure": {"cell": {"a": 6.969, "b": 7.1, "c": 11.178}, "sites": [["Cu", "4a", 0, 0, 0], ["Cu", "4e", 0, 0.25, 0.608], ["Fe", "4c", 0.25, 0.25, 0.25], ["Se", "8h", 0, 0.0106, 0.2566], ["Se", "8i", 0.2288, 0.25, 0.0186]], "relaxed_in": "r²SCAN", "starting_structure": "a calculated one from the Alexandria database"}, "values": {"anisotropy_constant_MJ_per_m3": 0.054, "anisotropy_energy_meV_per_magnetic_atom": 0.046, "easy_axis": "c", "hard_axis": "a", "direction_is_clear_of_the_k_point_error": false, "orbital_moments_μB": {"spins along c": {"Fe": 0.075}, "spins along b": {"Fe": 0.077}}}, "ground_state": {"method": "r²SCAN", "program": "dft", "energy_above_hull_meV_per_atom": 86, "magnetic_order": "antiferromagnetic"}, "notes_on_the_results": {"notes": ["In the calculated order, spins are opposed in all of the Fe–Fe pairs at 3.48 Å. The real crystal's pattern can be another.", "Spin–orbit coupling is added to the collinear state by second variation. In r²SCAN the spin moments within atomic spheres are Fe ±3.13 μB.", "The easiest direction comes out as c. Spins along b cost 0.046 meV per magnetic atom more, and along a, the hardest, 0.467. The barrier between the first two is K = 0.054 MJ/m³, to within about 0.031 from the k-points and how they are summed. K is too near its error, so which direction is easier isn't settled.", "In meV per magnetic atom, the energy along b less that along c is made of +0.056 from spin–orbit coupling in second variation with smearing, −0.014 from removing the smearing and +0.004 from the dipolar fields between the atoms (without a sample's shape). Half the change in each element's spin–orbit energy is Cu −0.085, Fe +0.075, Se +0.046. That splits what two elements cause together equally between them, and would add up to the first part if second order were exact.", "Orbital moments are means over a site's atoms, projected on orthogonalised (Löwdin) atomic orbitals, in second variation, and positive where parallel to the atom's spin.", "The dipolar part is summed over the spin density of the run without spin–orbit coupling. It leaves out each atom's field on itself, taking an atom to be all the points that lie nearest to it. With touching spheres as the atoms, it would be +0.006 meV per magnetic atom, in place of +0.004.", "In its projected form, r²SCAN sees the spin density only along the direction that is being tested, so a tilt of the spins away from that direction has no exchange field. Symmetry lets the spins cant when they lie along some of these directions. The projected form leaves out the energy of that canting, which can exceed the whole anisotropy, and reverse its sign.", "The finest k-mesh has 1,536 points. The directions' energies are summed on it by tetrahedra, which have no smearing but converge more slowly with the k-mesh. The density, the spin and orbital moments and the elements' shares have a Gaussian smearing of 0.1 eV. The PAW data and the cutoff, of 561 eV, are the defaults of the DFT code."]}, "run_times": {"this_property": ["r²SCAN single point (14 atoms, 192 k-points, spin-polarised): 19 s on 16 vCPUs (Intel Xeon).", "NumPy and SciPy, dipolar sum over the spin density: 3 s on 16 vCPUs (Intel Xeon).", "r²SCAN single point with force-theorem magnetic anisotropy, continued from the converged state, 2 runs (14 atoms, 192 k-points, spin-polarised): 71 s and 3.2 min (1,536-point k-mesh for the non-self-consistent bands) on 16 vCPUs (Intel Xeon).", "Together these used 76 vCPU-minutes."]}}